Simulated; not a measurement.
{"series": "On amorphous HfF₄, MCl₄ hands one Cl to one Hf atom, and leaves with one of the surface's halogen atoms", "what_changes": "the central atom M", "about": "These values are gathered from the members' own records, and the series may have further members that aren't given here. A pair of members is compared in the methods that have both. The methods disagree on it if two put it in opposite orders, each by more than any stated margin, and it's otherwise too close to tell if one is within that margin. Signs are counted likewise. A percentage is null where the mean size is within the margin. Agreement between methods doesn't show that they're right.", "quantities": [{"quantity": "the barrier from the lowest earlier minimum on the surface to the saddle, in eV", "methods_and_checks": ["A model of a step in thermal atomic layer etching. Materials and reagents are varied systematically, so this pair needn't be a known or workable etch. A star marks what is bound to the surface. Each gas is the one written molecule, though some would condense or form dimers, as those of Al and Ga do strongly. Plane-wave PAW DFT on slabs in the DFT code, with no zero-point terms. A learned potential proposed the structures, r²SCAN+rVV10 converged them, and any other method is a single point on those. This sort missed our check against the temperatures at which chlorosilanes begin to exchange Cl for F on fluoride powders, which tests only an order. Over 14 cases, the path's highest point over the free reagent in r²SCAN+rVV10 put 16 of 22 like pairs (73%) in the measured order, where the mark was 75% and chance gives 50%. No other reagent or sort of surface was tested. Si(CH₃)₄, which doesn't react, lay above SiCl₄ on 5 of the 5 fluorides that have both values, where the mark was 5 of 6. No single step's measured barrier was found. RPBE has no dispersion term, so can put a state that dispersion binds, as it does a large adsorbed molecule, far too high. The methods' agreement is therefore also counted without it. A search with twice the effort and another seed led DFT to a highest saddle or a product over 0.1 eV lower in 8 of 28 repeated cases (by up to 1.19 eV), and to another sort of outcome in 3. On bare oxides alone, it found a lower one in 4 of 7. "], "members": [{"member": "C", "note": "F* + CCl₄ → Cl* + CFCl₃. C goes to a terminal F of the same Hf atom. On its way CCl₃ is held as a cation, with a Bader charge of +0.8. Its own record lists a doubt. Its saddle is very loose, or another motion's.", "r²SCAN+rVV10": 0.48, "HSE06-D3(BJ)": 0.71, "rev-vdW-DF2": 0.54, "RPBE": 0.74, "ωB97M-V": 0.73}, {"member": "Si", "note": "F* + SiCl₄ → Cl* + SiFCl₃. Si goes to a terminal F of the same Hf atom. Its own record lists a doubt.", "r²SCAN+rVV10": 0.61, "HSE06-D3(BJ)": 0.72, "rev-vdW-DF2": 0.71, "RPBE": 1.03, "ωB97M-V": 0.66}, {"member": "Sn", "note": "F* + SnCl₄ → Cl* + SnFCl₃. Sn goes to a terminal F of the same Hf atom. The Sn–F bond is already made at the path's start, and its forming may have a barrier. In r²SCAN+rVV10 this path's own products lie 1.0 eV above the saddle. Its own record lists a doubt.", "r²SCAN+rVV10": 0.36, "HSE06-D3(BJ)": 0.31, "rev-vdW-DF2": 0.33, "RPBE": 0.04, "ωB97M-V": 0.35}, {"member": "Ti", "note": "F* + TiCl₄ → Cl* + TiFCl₃. Ti goes to a terminal F of the same Hf atom. The Ti–F bond is already made at the path's start, and its forming may have a barrier. In r²SCAN+rVV10 this path's own products lie 0.7 eV above the saddle. Its own record lists a doubt.", "r²SCAN+rVV10": 0.16, "HSE06-D3(BJ)": 0.11, "rev-vdW-DF2": 0.08, "RPBE": -0.16, "ωB97M-V": 0.1}], "agreement": {"margin": 0.03, "all methods but RPBE": {"on_each_member's_sign": {"agree": 4, "disagree": 0}, "on_each_pair's_order": {"agree": 5, "disagree": 1}}, "all methods": {"on_each_member's_sign": {"agree": 3, "disagree": 1}, "on_each_pair's_order": {"agree": 5, "disagree": 1}}, "HSE06-D3(BJ) against r²SCAN+rVV10": {"on_each_member's_sign": {"agree": 4, "disagree": 0}, "on_each_pair's_order": {"agree": 5, "disagree": 0, "too_close_to_tell": 1}, "mean_difference": 0.06, "mean_absolute_difference_as_percent_of_the_mean_size": 27.3, "mean_absolute_difference_in_changes_between_members_as_percent_of_their_mean_size": 68.0}, "rev-vdW-DF2 against r²SCAN+rVV10": {"on_each_member's_sign": {"agree": 4, "disagree": 0}, "on_each_pair's_order": {"agree": 6, "disagree": 0}, "mean_difference": 0.0125, "mean_absolute_difference_as_percent_of_the_mean_size": 16.8, "mean_absolute_difference_in_changes_between_members_as_percent_of_their_mean_size": 42.9}, "ωB97M-V against r²SCAN+rVV10": {"on_each_member's_sign": {"agree": 4, "disagree": 0}, "on_each_pair's_order": {"agree": 5, "disagree": 1}, "mean_difference": 0.0575, "mean_absolute_difference_as_percent_of_the_mean_size": 23.0, "mean_absolute_difference_in_changes_between_members_as_percent_of_their_mean_size": 67.3}, "RPBE against r²SCAN+rVV10": {"on_each_member's_sign": {"agree": 3, "disagree": 1}, "on_each_pair's_order": {"agree": 6, "disagree": 0}, "mean_difference": 0.01, "mean_absolute_difference_as_percent_of_the_mean_size": 82.0, "mean_absolute_difference_in_changes_between_members_as_percent_of_their_mean_size": 190.5}}}, {"quantity": "the largest rise on the whole way from the reactants to the products, any desorption included, in eV", "methods_and_checks": ["A model of a step in thermal atomic layer etching. Materials and reagents are varied systematically, so this pair needn't be a known or workable etch. A star marks what is bound to the surface. Each gas is the one written molecule, though some would condense or form dimers, as those of Al and Ga do strongly. Plane-wave PAW DFT on slabs in the DFT code, with no zero-point terms. A learned potential proposed the structures, r²SCAN+rVV10 converged them, and any other method is a single point on those. This sort missed our check against the temperatures at which chlorosilanes begin to exchange Cl for F on fluoride powders, which tests only an order. Over 14 cases, the path's highest point over the free reagent in r²SCAN+rVV10 put 16 of 22 like pairs (73%) in the measured order, where the mark was 75% and chance gives 50%. No other reagent or sort of surface was tested. Si(CH₃)₄, which doesn't react, lay above SiCl₄ on 5 of the 5 fluorides that have both values, where the mark was 5 of 6. No single step's measured barrier was found. RPBE has no dispersion term, so can put a state that dispersion binds, as it does a large adsorbed molecule, far too high. The methods' agreement is therefore also counted without it. A search with twice the effort and another seed led DFT to a highest saddle or a product over 0.1 eV lower in 8 of 28 repeated cases (by up to 1.19 eV), and to another sort of outcome in 3. On bare oxides alone, it found a lower one in 4 of 7. "], "members": [{"member": "C", "note": "F* + CCl₄ → Cl* + CFCl₃. C goes to a terminal F of the same Hf atom. On its way CCl₃ is held as a cation, with a Bader charge of +0.8. Its own record lists a doubt. Its saddle is very loose, or another motion's.", "r²SCAN+rVV10": 0.48, "HSE06-D3(BJ)": 0.71, "rev-vdW-DF2": 0.54, "RPBE": 1.15, "ωB97M-V": 0.73}, {"member": "Si", "note": "F* + SiCl₄ → Cl* + SiFCl₃. Si goes to a terminal F of the same Hf atom. Its own record lists a doubt.", "r²SCAN+rVV10": 0.61, "HSE06-D3(BJ)": 0.72, "rev-vdW-DF2": 0.71, "RPBE": 1.35, "ωB97M-V": 0.66}, {"member": "Sn", "note": "F* + SnCl₄ → Cl* + SnFCl₃. Sn goes to a terminal F of the same Hf atom. The Sn–F bond is already made at the path's start, and its forming may have a barrier. In r²SCAN+rVV10 this path's own products lie 1.0 eV above the saddle. Its own record lists a doubt.", "r²SCAN+rVV10": 1.38, "HSE06-D3(BJ)": 1.28, "rev-vdW-DF2": 1.08, "RPBE": 0.78, "ωB97M-V": 1.39}, {"member": "Ti", "note": "F* + TiCl₄ → Cl* + TiFCl₃. Ti goes to a terminal F of the same Hf atom. The Ti–F bond is already made at the path's start, and its forming may have a barrier. In r²SCAN+rVV10 this path's own products lie 0.7 eV above the saddle. In r²SCAN+rVV10 it is the leaving molecule's desorption (with any later settling of the surface), after the exchange, from the most strongly bound state that a separate search found, into which no path was calculated. Along the path alone it's 0.89 eV. Its own record lists a doubt.", "r²SCAN+rVV10": 1.07, "HSE06-D3(BJ)": 0.93, "rev-vdW-DF2": 0.65, "RPBE": 0.54, "ωB97M-V": 1.07}], "agreement": {"margin": 0.03, "all methods but RPBE": {"on_each_member's_sign": {"agree": 4, "disagree": 0}, "on_each_pair's_order": {"agree": 4, "disagree": 2}}, "all methods": {"on_each_member's_sign": {"agree": 4, "disagree": 0}, "on_each_pair's_order": {"agree": 1, "disagree": 5}}, "HSE06-D3(BJ) against r²SCAN+rVV10": {"on_each_member's_sign": {"agree": 4, "disagree": 0}, "on_each_pair's_order": {"agree": 5, "disagree": 0, "too_close_to_tell": 1}, "mean_difference": 0.025, "mean_absolute_difference_as_percent_of_the_mean_size": 16.4, "mean_absolute_difference_in_changes_between_members_as_percent_of_their_mean_size": 41.8}, "rev-vdW-DF2 against r²SCAN+rVV10": {"on_each_member's_sign": {"agree": 4, "disagree": 0}, "on_each_pair's_order": {"agree": 5, "disagree": 1}, "mean_difference": -0.14, "mean_absolute_difference_as_percent_of_the_mean_size": 24.9, "mean_absolute_difference_in_changes_between_members_as_percent_of_their_mean_size": 60.8}, "ωB97M-V against r²SCAN+rVV10": {"on_each_member's_sign": {"agree": 4, "disagree": 0}, "on_each_pair's_order": {"agree": 5, "disagree": 1}, "mean_difference": 0.0775, "mean_absolute_difference_as_percent_of_the_mean_size": 8.8, "mean_absolute_difference_in_changes_between_members_as_percent_of_their_mean_size": 25.0}, "RPBE against r²SCAN+rVV10": {"on_each_member's_sign": {"agree": 4, "disagree": 0}, "on_each_pair's_order": {"agree": 2, "disagree": 4}, "mean_difference": 0.07, "mean_absolute_difference_as_percent_of_the_mean_size": 71.8, "mean_absolute_difference_in_changes_between_members_as_percent_of_their_mean_size": 165.2}}}, {"quantity": "the saddle's energy from the gas, in eV", "methods_and_checks": ["A model of a step in thermal atomic layer etching. Materials and reagents are varied systematically, so this pair needn't be a known or workable etch. A star marks what is bound to the surface. Each gas is the one written molecule, though some would condense or form dimers, as those of Al and Ga do strongly. Plane-wave PAW DFT on slabs in the DFT code, with no zero-point terms. A learned potential proposed the structures, r²SCAN+rVV10 converged them, and any other method is a single point on those. This sort missed our check against the temperatures at which chlorosilanes begin to exchange Cl for F on fluoride powders, which tests only an order. Over 14 cases, the path's highest point over the free reagent in r²SCAN+rVV10 put 16 of 22 like pairs (73%) in the measured order, where the mark was 75% and chance gives 50%. No other reagent or sort of surface was tested. Si(CH₃)₄, which doesn't react, lay above SiCl₄ on 5 of the 5 fluorides that have both values, where the mark was 5 of 6. No single step's measured barrier was found. RPBE has no dispersion term, so can put a state that dispersion binds, as it does a large adsorbed molecule, far too high. The methods' agreement is therefore also counted without it. A search with twice the effort and another seed led DFT to a highest saddle or a product over 0.1 eV lower in 8 of 28 repeated cases (by up to 1.19 eV), and to another sort of outcome in 3. On bare oxides alone, it found a lower one in 4 of 7. "], "members": [{"member": "C", "note": "F* + CCl₄ → Cl* + CFCl₃. C goes to a terminal F of the same Hf atom. On its way CCl₃ is held as a cation, with a Bader charge of +0.8. Its own record lists a doubt. Its saddle is very loose, or another motion's.", "r²SCAN+rVV10": -0.01, "HSE06-D3(BJ)": 0.26, "rev-vdW-DF2": 0.2, "RPBE": 1.15, "ωB97M-V": 0.24}, {"member": "Si", "note": "F* + SiCl₄ → Cl* + SiFCl₃. Si goes to a terminal F of the same Hf atom. Its own record lists a doubt.", "r²SCAN+rVV10": 0.09, "HSE06-D3(BJ)": 0.15, "rev-vdW-DF2": 0.31, "RPBE": 1.35, "ωB97M-V": 0.13}, {"member": "Sn", "note": "F* + SnCl₄ → Cl* + SnFCl₃. Sn goes to a terminal F of the same Hf atom. The Sn–F bond is already made at the path's start, and its forming may have a barrier. In r²SCAN+rVV10 this path's own products lie 1.0 eV above the saddle. Its own record lists a doubt.", "r²SCAN+rVV10": -0.51, "HSE06-D3(BJ)": -0.43, "rev-vdW-DF2": -0.2, "RPBE": 0.74, "ωB97M-V": -0.5}, {"member": "Ti", "note": "F* + TiCl₄ → Cl* + TiFCl₃. Ti goes to a terminal F of the same Hf atom. The Ti–F bond is already made at the path's start, and its forming may have a barrier. In r²SCAN+rVV10 this path's own products lie 0.7 eV above the saddle. Its own record lists a doubt.", "r²SCAN+rVV10": -0.76, "HSE06-D3(BJ)": -0.77, "rev-vdW-DF2": -0.5, "RPBE": 0.38, "ωB97M-V": -0.78}], "agreement": {"margin": 0.03, "all methods but RPBE": {"on_each_member's_sign": {"agree": 3, "disagree": 0, "too_close_to_tell": 1}, "on_each_pair's_order": {"agree": 5, "disagree": 1}}, "all methods": {"on_each_member's_sign": {"agree": 1, "disagree": 2, "too_close_to_tell": 1}, "on_each_pair's_order": {"agree": 5, "disagree": 1}}, "HSE06-D3(BJ) against r²SCAN+rVV10": {"on_each_member's_sign": {"agree": 3, "disagree": 0, "too_close_to_tell": 1}, "on_each_pair's_order": {"agree": 5, "disagree": 1}, "mean_difference": 0.1, "mean_absolute_difference_as_percent_of_the_mean_size": 30.7, "mean_absolute_difference_in_changes_between_members_as_percent_of_their_mean_size": 28.2}, "rev-vdW-DF2 against r²SCAN+rVV10": {"on_each_member's_sign": {"agree": 3, "disagree": 0, "too_close_to_tell": 1}, "on_each_pair's_order": {"agree": 6, "disagree": 0}, "mean_difference": 0.25, "mean_absolute_difference_as_percent_of_the_mean_size": 73.0, "mean_absolute_difference_in_changes_between_members_as_percent_of_their_mean_size": 11.1}, "ωB97M-V against r²SCAN+rVV10": {"on_each_member's_sign": {"agree": 3, "disagree": 0, "too_close_to_tell": 1}, "on_each_pair's_order": {"agree": 5, "disagree": 1}, "mean_difference": 0.07, "mean_absolute_difference_as_percent_of_the_mean_size": 23.4, "mean_absolute_difference_in_changes_between_members_as_percent_of_their_mean_size": 27.5}, "RPBE against r²SCAN+rVV10": {"on_each_member's_sign": {"agree": 1, "disagree": 2, "too_close_to_tell": 1}, "on_each_pair's_order": {"agree": 6, "disagree": 0}, "mean_difference": 1.2, "mean_absolute_difference_as_percent_of_the_mean_size": 351.1, "mean_absolute_difference_in_changes_between_members_as_percent_of_their_mean_size": 14.8}}}, {"quantity": "the adsorption energy, in eV", "methods_and_checks": ["A model of a step in thermal atomic layer etching. Materials and reagents are varied systematically, so this pair needn't be a known or workable etch. A star marks what is bound to the surface. Each gas is the one written molecule, though some would condense or form dimers, as those of Al and Ga do strongly. Plane-wave PAW DFT on slabs in the DFT code, with no zero-point terms. A learned potential proposed the structures, r²SCAN+rVV10 converged them, and any other method is a single point on those. This sort missed our check against the temperatures at which chlorosilanes begin to exchange Cl for F on fluoride powders, which tests only an order. Over 14 cases, the path's highest point over the free reagent in r²SCAN+rVV10 put 16 of 22 like pairs (73%) in the measured order, where the mark was 75% and chance gives 50%. No other reagent or sort of surface was tested. Si(CH₃)₄, which doesn't react, lay above SiCl₄ on 5 of the 5 fluorides that have both values, where the mark was 5 of 6. No single step's measured barrier was found. RPBE has no dispersion term, so can put a state that dispersion binds, as it does a large adsorbed molecule, far too high. The methods' agreement is therefore also counted without it. A search with twice the effort and another seed led DFT to a highest saddle or a product over 0.1 eV lower in 8 of 28 repeated cases (by up to 1.19 eV), and to another sort of outcome in 3. On bare oxides alone, it found a lower one in 4 of 7. "], "members": [{"member": "C", "note": "F* + CCl₄ → Cl* + CFCl₃. Its own record lists a doubt.", "r²SCAN+rVV10": -0.49, "HSE06-D3(BJ)": -0.45, "rev-vdW-DF2": -0.34, "RPBE": 0.41, "ωB97M-V": -0.49}, {"member": "Si", "note": "F* + SiCl₄ → Cl* + SiFCl₃. Its own record lists a doubt.", "r²SCAN+rVV10": -0.52, "HSE06-D3(BJ)": -0.57, "rev-vdW-DF2": -0.4, "RPBE": 0.32, "ωB97M-V": -0.54}, {"member": "Sn", "note": "F* + SnCl₄ → Cl* + SnFCl₃. Its own record lists a doubt.", "r²SCAN+rVV10": -0.87, "HSE06-D3(BJ)": -0.75, "rev-vdW-DF2": -0.53, "RPBE": 0.7, "ωB97M-V": -0.86}, {"member": "Ti", "note": "F* + TiCl₄ → Cl* + TiFCl₃. The gas is bound as an adduct, by its Ti to the surface's F. Its own record lists a doubt.", "r²SCAN+rVV10": -0.92, "HSE06-D3(BJ)": -0.87, "rev-vdW-DF2": -0.58, "RPBE": 0.54, "ωB97M-V": -0.89}], "agreement": {"margin": 0.03, "all methods but RPBE": {"on_each_member's_sign": {"agree": 4, "disagree": 0}, "on_each_pair's_order": {"agree": 4, "disagree": 0, "too_close_to_tell": 2}}, "all methods": {"on_each_member's_sign": {"agree": 0, "disagree": 4}, "on_each_pair's_order": {"agree": 0, "disagree": 4, "too_close_to_tell": 2}}, "HSE06-D3(BJ) against r²SCAN+rVV10": {"on_each_member's_sign": {"agree": 4, "disagree": 0}, "on_each_pair's_order": {"agree": 5, "disagree": 0, "too_close_to_tell": 1}, "mean_difference": 0.04, "mean_absolute_difference_as_percent_of_the_mean_size": 9.3, "mean_absolute_difference_in_changes_between_members_as_percent_of_their_mean_size": 31.7}, "rev-vdW-DF2 against r²SCAN+rVV10": {"on_each_member's_sign": {"agree": 4, "disagree": 0}, "on_each_pair's_order": {"agree": 5, "disagree": 0, "too_close_to_tell": 1}, "mean_difference": 0.237, "mean_absolute_difference_as_percent_of_the_mean_size": 33.9, "mean_absolute_difference_in_changes_between_members_as_percent_of_their_mean_size": 51.8}, "ωB97M-V against r²SCAN+rVV10": {"on_each_member's_sign": {"agree": 4, "disagree": 0}, "on_each_pair's_order": {"agree": 4, "disagree": 0, "too_close_to_tell": 2}, "mean_difference": 0.005, "mean_absolute_difference_as_percent_of_the_mean_size": 2.1, "mean_absolute_difference_in_changes_between_members_as_percent_of_their_mean_size": 9.8}, "RPBE against r²SCAN+rVV10": {"on_each_member's_sign": {"agree": 0, "disagree": 4}, "on_each_pair's_order": {"agree": 1, "disagree": 4, "too_close_to_tell": 1}, "mean_difference": 1.19, "mean_absolute_difference_as_percent_of_the_mean_size": 170.4, "mean_absolute_difference_in_changes_between_members_as_percent_of_their_mean_size": 167.7}}}, {"quantity": "the reaction energy, in eV", "methods_and_checks": ["A model of a step in thermal atomic layer etching. Materials and reagents are varied systematically, so this pair needn't be a known or workable etch. A star marks what is bound to the surface. Each gas is the one written molecule, though some would condense or form dimers, as those of Al and Ga do strongly. Plane-wave PAW DFT on slabs in the DFT code, with no zero-point terms. A learned potential proposed the structures, r²SCAN+rVV10 converged them, and any other method is a single point on those. This sort missed our check against the temperatures at which chlorosilanes begin to exchange Cl for F on fluoride powders, which tests only an order. Over 14 cases, the path's highest point over the free reagent in r²SCAN+rVV10 put 16 of 22 like pairs (73%) in the measured order, where the mark was 75% and chance gives 50%. No other reagent or sort of surface was tested. Si(CH₃)₄, which doesn't react, lay above SiCl₄ on 5 of the 5 fluorides that have both values, where the mark was 5 of 6. No single step's measured barrier was found. RPBE has no dispersion term, so can put a state that dispersion binds, as it does a large adsorbed molecule, far too high. The methods' agreement is therefore also counted without it. A search with twice the effort and another seed led DFT to a highest saddle or a product over 0.1 eV lower in 8 of 28 repeated cases (by up to 1.19 eV), and to another sort of outcome in 3. On bare oxides alone, it found a lower one in 4 of 7. "], "members": [{"member": "C", "note": "F* + CCl₄ → Cl* + CFCl₃. Its own record lists a doubt.", "r²SCAN+rVV10": -0.08, "HSE06-D3(BJ)": -0.08, "rev-vdW-DF2": 0.05, "RPBE": 0.11, "ωB97M-V": -0.04}, {"member": "Si", "note": "F* + SiCl₄ → Cl* + SiFCl₃. Its own record lists a doubt.", "r²SCAN+rVV10": -0.36, "HSE06-D3(BJ)": -0.33, "rev-vdW-DF2": -0.26, "RPBE": -0.13, "ωB97M-V": -0.35}, {"member": "Sn", "note": "F* + SnCl₄ → Cl* + SnFCl₃. Its own record lists a doubt.", "r²SCAN+rVV10": 0.51, "HSE06-D3(BJ)": 0.53, "rev-vdW-DF2": 0.55, "RPBE": 0.63, "ωB97M-V": 0.53}, {"member": "Ti", "note": "F* + TiCl₄ → Cl* + TiFCl₃. Its own record lists a doubt.", "r²SCAN+rVV10": -0.03, "HSE06-D3(BJ)": -0.04, "rev-vdW-DF2": 0.01, "RPBE": 0.08, "ωB97M-V": -0.07}], "agreement": {"margin": 0.03, "all methods but RPBE": {"on_each_member's_sign": {"agree": 2, "disagree": 1, "too_close_to_tell": 1}, "on_each_pair's_order": {"agree": 5, "disagree": 1}}, "all methods": {"on_each_member's_sign": {"agree": 2, "disagree": 2}, "on_each_pair's_order": {"agree": 5, "disagree": 1}}, "HSE06-D3(BJ) against r²SCAN+rVV10": {"on_each_member's_sign": {"agree": 3, "disagree": 0, "too_close_to_tell": 1}, "on_each_pair's_order": {"agree": 6, "disagree": 0}, "mean_difference": 0.01, "mean_absolute_difference_as_percent_of_the_mean_size": 6.1, "mean_absolute_difference_in_changes_between_members_as_percent_of_their_mean_size": 5.3}, "rev-vdW-DF2 against r²SCAN+rVV10": {"on_each_member's_sign": {"agree": 2, "disagree": 1, "too_close_to_tell": 1}, "on_each_pair's_order": {"agree": 5, "disagree": 1}, "mean_difference": 0.0775, "mean_absolute_difference_as_percent_of_the_mean_size": 31.6, "mean_absolute_difference_in_changes_between_members_as_percent_of_their_mean_size": 12.4}, "ωB97M-V against r²SCAN+rVV10": {"on_each_member's_sign": {"agree": 3, "disagree": 0, "too_close_to_tell": 1}, "on_each_pair's_order": {"agree": 5, "disagree": 0, "too_close_to_tell": 1}, "mean_difference": 0.0075, "mean_absolute_difference_as_percent_of_the_mean_size": 11.2, "mean_absolute_difference_in_changes_between_members_as_percent_of_their_mean_size": 9.4}, "RPBE against r²SCAN+rVV10": {"on_each_member's_sign": {"agree": 2, "disagree": 1, "too_close_to_tell": 1}, "on_each_pair's_order": {"agree": 5, "disagree": 0, "too_close_to_tell": 1}, "mean_difference": 0.163, "mean_absolute_difference_as_percent_of_the_mean_size": 66.3, "mean_absolute_difference_in_changes_between_members_as_percent_of_their_mean_size": 16.2}}}]}